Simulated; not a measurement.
{"formula": "SnSe", "space_group": "Pnma", "property": "point defect", "of": {"defect": "In on Sn's site"}, "method": {"name": "DD-RSH-CAM supercell at one k-point, with the atoms held where r²SCAN+rVV10 left them after a search in PBEsol, and corrected for its size", "program": "VASP 6.6.1, with our DFT code for the band gap and the permittivities, our DFT code for the step to the valence-band top, and pydefect 0.10.1 for the correction", "known_error": "Seventeen donors' levels were 0.19 eV from measured ones on average, but the six deeper than 0.1 eV were 0.4 off and the worst 1.7. Any check of this hybrid's levels against measurement, here or in the notes, used r²SCAN's step from the supercell's highest filled level to the valence-band top. None was repeated with the hybrid's own step, which is used here. That step is calculated in our DFT code, and is taken to be the same in VASP."}, "notes": ["Charges from +1 to −1 were calculated, in a supercell of 48 atoms whose images lie 10.0 Å apart. There, at one mean-value k-point, away from Γ, VASP relaxed nine defect structures with PBEsol, and then, with r²SCAN+rVV10, the best at each charge that the defect held. A relaxation stops, often at its first step in the second functional, once it is predicted to gain under 4 meV more in the first or 8 meV in the second, and that gain is counted. One that runs out of steps may have up to 50 meV left. The size correction (after Kumagai and Oba) uses a static permittivity of 26 to 37 by axis.", "Only the nearest neighbours are listed, so longer bonds may be left out."], "caution": "Some of these results are doubtful; see the notes after them.", "values": {"host_band_gap_eV": 0.97, "stable_charges": [1, 0, -1], "transition_levels": [{"charges": "+1/0", "above_valence_band_eV": 0.29, "below_conduction_band_eV": 0.68}, {"charges": "0/-1", "above_valence_band_eV": 0.3, "below_conduction_band_eV": 0.66}]}, "structure": {"cell": {"a": 11.528, "b": 4.121, "c": 4.577}, "sites": [["Sn", "4c", 0.1179, 0.25, 0.1162], ["Se", "4c", 0.3536, 0.25, 0.0145]], "relaxed_in": "r²SCAN+rVV10", "starting_structure": "a calculated one from the Open Quantum Materials Database"}, "ground_state": {"method": "r²SCAN+rVV10", "program": "our DFT code", "energy_above_hull_meV_per_atom": 0, "magnetic_order": "none"}, "notes_on_the_results": {"notes": ["VASP then ran DD-RSH-CAM on three of the defect's structures and on the perfect cell, with the atoms held. Those are the states that were stable in r²SCAN or might become so, and the hybrid hasn't tested any other charge. The valence-band top is the perfect cell's highest level, moved by DD-RSH-CAM's own step from its k-point to the true top, and the gap of 1.0 eV is DD-RSH-CAM's by our DFT code. These values leave out spin–orbit coupling, which narrows the ground state's gap by 0.03 eV. The step from the perfect cell's highest filled level to the valence-band top is 0.13 eV, by two DD-RSH-CAM runs in our DFT code on r²SCAN+rVV10's structures: the perfect supercell at its one k-point, and the crystal's own cell on a k-mesh. Having only one k-point shifts that level, usually downwards through the exact exchange, and counting the step from it cancels that error. DD-RSH-CAM's share of exact exchange falls from 100% at short range to 7% at long range, which is the inverse of the crystal's electronic permittivity, and is half way between at 0.4 Å.", "As the Fermi level rises through the gap, the defect's charge goes from +1 to 0, then −1. (+1/0) lies 0.29 eV above the valence-band top and 0.68 eV below the conduction-band bottom. (0/−1) lies 0.30 eV above the valence-band top and 0.66 eV below the conduction-band bottom.", "Counting from the valence-band top, the study from r²SCAN+rVV10's energies, in HSE06's gap of 1.0 eV, has (+1/0) at 0.26 eV; (0/−1) at 0.32 eV. That puts (+1/0) 0.78 eV and (0/−1) 0.72 eV below HSE06's conduction-band bottom.", "At a charge of −1, it has 6 Se at 2.90 to 3.47 Å and 2 Sn at 3.32 to 3.49 Å, where Sn had 6 Se at 2.76 to 3.48 Å and 1 Sn at 3.57 Å. At a charge of 0, with one unpaired electron and 32% of the atoms' spin on one In, it has 3 Se at 2.75 to 2.78 Å, where Sn had 3 Se at 2.77 Å. At a charge of +1, it has 4 Se at 2.63 to 3.15 Å, where Sn had 3 Se at 2.77 Å, and lies 0.4 Å off the site.", "The charge 0 is stable by only 0.01 eV, which is within this method's error, so it may not be stable at all.", "The remaining notes are on the crystal's structure and ground state.", "The crystal's relaxation began in space group Pmc2_1 with 8 atoms in the primitive cell, and ended within 0.03 Å of the higher symmetry of space group Pnma.", "At its size, the gap in r²SCAN+rVV10 is typically 20 to 40% too narrow, by our tests, and can be under half the real one."]}, "run_times": {"this_property": ["Our DFT code, r²SCAN DFPT permittivity and Born charges with their ground state (8 atoms, 100 k-points, 440-point k-mesh for the density and further k-points of its own for the field's response): 76 s on 16 vCPUs (AMD EPYC).", "Our DFT code, RPA@r²SCAN dielectric matrix at one q-point with its ground state (8 atoms, 4 k-points, 907 empty bands, 150 eV screening cutoff): 15 s on 16 vCPUs (AMD EPYC).", "Our DFT code, DD-RSH-CAM single point (8 atoms, 72 k-points): 73 s on 16 vCPUs (Intel Xeon).", "Our DFT code, DD-RSH-CAM's screened stand-in single point with band energies (8 atoms, 72 k-points, bands at 5 k-points): 3.0 min on 16 vCPUs (Intel Xeon).", "Our DFT code, r²SCAN single point, 2 runs (8 atoms): 8 s (48 k-points) and 13 s (192 k-points) on 4 vCPUs (AMD EPYC).", "Our DFT code, r²SCAN single point with band energies, 3 runs (8 atoms, 48 k-points): from 11 s (bands at 27 k-points) to 17 s (bands at 50 k-points) on 4 vCPUs (AMD EPYC), summing to 45 s.", "Our DFT code, HSE06 single point with band energies (8 atoms, 72 k-points, bands at 5 k-points): 94 s on 16 vCPUs (AMD EPYC).", "Our DFT code, r²SCAN single point with band energies (8 atoms, 96 k-points, bands at 4 k-points): 16 s on 4 vCPUs (Intel Xeon).", "Our DFT code, r²SCAN DFPT Γ-point phonons, permittivity and Born charges with their ground state (8 atoms, 100 k-points, 440-point k-mesh for the density and further k-points of its own for the field's response): 2.2 min on 16 vCPUs (AMD EPYC).", "pydefect, finite-size charge corrections, 10 runs: 2 to 3 s each on 4 vCPUs (AMD EPYC), summing to 27 s.", "Our DFT code, DD-RSH-CAM single point of the perfect supercell for the step to the valence-band top (48 atoms, 1 k-point): 15 s on 16 vCPUs (Intel Xeon).", "Our DFT code, DD-RSH-CAM single point with band edges for the step to the valence-band top (8 atoms, 108 k-points): 13 s on 16 vCPUs (Intel Xeon).", "Its runs, timed or not, include those on the perfect crystal, and the semilocal search for the defect's structures."]}}